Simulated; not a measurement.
{"formula": "PbC10N2H8Br2", "space_group": "C2/m", "property": "infrared spectrum", "method": {"name": "r²SCAN+rVV10, from the harmonic vibrations at Γ and the Born charges, with the response to a field in r²SCAN", "program": "dft", "known_error": "In our tests of r²SCAN on 200 measured infrared and Raman lines of 41 crystals, half of the frequencies were within 1.6% and nine in ten within 7%, soft ones worst, but no intensity was compared with a measurement."}, "notes": ["By symmetry, the optical modes are 16Ag + 17Bg, seen in Raman spectra alone; and 15Au + 18Bu, seen in infrared spectra alone.", "Only a few kinds of bond are examined in naming a mode's motion, so it may also stretch others.", "The lines are at their harmonic, transverse frequencies. Stability away from Γ wasn't calculated. Intensities are areas, averaged over directions and for a mole of the formula as it's written. A relative one has the largest as 100, and is null where symmetry forbids the line. Brackets give the direction of the field that is absorbed. Only the main shares of the kinetic energy are given.", "Harmonic stretches of bonds to H lie several per cent above the real ones.", "The values leave out spin–orbit coupling.", "The remaining notes are on the crystal's structure and ground state.", "Without spin–orbit coupling, the gap in r²SCAN+rVV10 of a halide of Tl or Pb is typically about 10% too narrow."], "structure": {"cell": {"a": 12.064, "b": 12.419, "c": 4.135, "beta": 97.69}, "sites": [["N", "4g", 0, 0.2146, 0], ["H", "8j", 0.1475, 0.2228, 0.8], ["H", "8j", 0.1551, 0.4202, 0.7921], ["Pb", "2a", 0, 0, 0], ["C", "4g", 0, 0.4405, 0], ["C", "8j", 0.0823, 0.2701, 0.8902], ["C", "8j", 0.0856, 0.3815, 0.8858], ["Br", "4i", 0.1825, 0, 0.5722]], "relaxed_in": "r²SCAN+rVV10", "starting_structure": "a measured one from the Crystallography Open Database"}, "values": {"infrared_active_lines": 33, "strongest_line_cm-1": 1633, "its_intensity_km_per_mol": 332, "total_intensity_km_per_mol": 1902, "highest_polar_longitudinal_frequency_cm-1": 3198, "lines": [{"frequency_cm-1": 45, "symmetry": "Bg", "relative_intensity": null, "raman_active": true, "kinetic_energy": "Br 93%"}, {"frequency_cm-1": 47, "symmetry": "Au (∥ b)", "relative_intensity": 0, "raman_active": false, "kinetic_energy": "Br 52%, C 32%"}, {"frequency_cm-1": 50, "symmetry": "Bu (⊥ b)", "relative_intensity": 0, "raman_active": false, "kinetic_energy": "C 53%, Pb 21%", "motion": "shifts C₁₀H₈N₂ groups"}, {"frequency_cm-1": 52, "symmetry": "Bg", "relative_intensity": null, "raman_active": true, "kinetic_energy": "C 59%, N 35%", "motion": "turns C₁₀H₈N₂ groups"}, {"frequency_cm-1": 68, "symmetry": "Bu (⊥ b)", "relative_intensity": 5, "raman_active": false, "kinetic_energy": "C 54%, Br 16%", "motion": "shifts C₁₀H₈N₂ groups"}, {"frequency_cm-1": 71, "symmetry": "Au (∥ b)", "relative_intensity": 5, "raman_active": false, "kinetic_energy": "C 53%, Br 18%, H 16%", "motion": "bends C₁₀H₈N₂ groups"}, {"frequency_cm-1": 73, "symmetry": "Bu (⊥ b)", "relative_intensity": 45, "raman_active": false, "kinetic_energy": "Br 54%, Pb 38%", "motion": "stretches Pb–Br"}, {"frequency_cm-1": 84, "symmetry": "Bg", "relative_intensity": null, "raman_active": true, "kinetic_energy": "C 56%, N 31%", "motion": "turns C₁₀H₈N₂ groups"}, {"frequency_cm-1": 95, "symmetry": "Ag", "relative_intensity": null, "raman_active": true, "kinetic_energy": "Br 59%, C 32%"}, {"frequency_cm-1": 105, "symmetry": "Au (∥ b)", "relative_intensity": 26, "raman_active": false, "kinetic_energy": "C 47%, Pb 41%"}, {"frequency_cm-1": 112, "symmetry": "Ag", "relative_intensity": null, "raman_active": true, "kinetic_energy": "C 45%, Br 44%", "motion": "turns C₁₀H₈N₂ groups"}, {"frequency_cm-1": 119, "symmetry": "Bu (⊥ b)", "relative_intensity": 11, "raman_active": false, "kinetic_energy": "C 43%, N 26%", "motion": "bends C₁₀H₈N₂ groups"}, {"frequency_cm-1": 128, "symmetry": "Ag", "relative_intensity": null, "raman_active": true, "kinetic_energy": "Br 97%", "motion": "stretches Pb–Br"}, {"frequency_cm-1": 133, "symmetry": "Bu (⊥ b)", "relative_intensity": 25, "raman_active": false, "kinetic_energy": "Br 43%, Pb 36%", "motion": "stretches Pb–Br"}, {"frequency_cm-1": 202, "symmetry": "Bu (⊥ b)", "relative_intensity": 2, "raman_active": false, "kinetic_energy": "C 67%, N 17%", "motion": "bends C₁₀H₈N₂ groups"}, {"frequency_cm-1": 239, "symmetry": "Bg", "relative_intensity": null, "raman_active": true, "kinetic_energy": "C 60%, N 30%", "motion": "bends C₁₀H₈N₂ groups"}, {"frequency_cm-1": 364, "symmetry": "Ag", "relative_intensity": null, "raman_active": true, "kinetic_energy": "C 66%, N 29%", "motion": "bends C₁₀H₈N₂ groups"}, {"frequency_cm-1": 375, "symmetry": "Au (∥ b)", "relative_intensity": 0, "raman_active": false, "kinetic_energy": "C 66%, H 34%", "motion": "bends C₁₀H₈N₂ groups"}, {"frequency_cm-1": 390, "symmetry": "Ag", "relative_intensity": null, "raman_active": true, "kinetic_energy": "C 69%, H 31%", "motion": "bends C₁₀H₈N₂ groups"}, {"frequency_cm-1": 427, "symmetry": "Bg", "relative_intensity": null, "raman_active": true, "kinetic_energy": "C 83%, H 15%", "motion": "bends C₁₀H₈N₂ groups"}, {"frequency_cm-1": 454, "symmetry": "Bu (⊥ b)", "relative_intensity": 15, "raman_active": false, "kinetic_energy": "C 60%, N 25%, H 15%", "motion": "bends C₁₀H₈N₂ groups"}, {"frequency_cm-1": 583, "symmetry": "Bg", "relative_intensity": null, "raman_active": true, "kinetic_energy": "C 55%, H 30%, N 15%", "motion": "bends C₁₀H₈N₂ groups"}, {"frequency_cm-1": 629, "symmetry": "Au (∥ b)", "relative_intensity": 56, "raman_active": false, "kinetic_energy": "C 66%, N 29%", "motion": "bends C₁₀H₈N₂ groups"}, {"frequency_cm-1": 668, "symmetry": "Bg", "relative_intensity": null, "raman_active": true, "kinetic_energy": "C 90%", "motion": "bends C₁₀H₈N₂ groups"}, {"frequency_cm-1": 687, "symmetry": "Bu (⊥ b)", "relative_intensity": 3, "raman_active": false, "kinetic_energy": "C 90%", "motion": "bends C₁₀H₈N₂ groups"}, {"frequency_cm-1": 746, "symmetry": "Bg", "relative_intensity": null, "raman_active": true, "kinetic_energy": "C 46%, H 35%, N 19%", "motion": "bends C₁₀H₈N₂ groups"}, {"frequency_cm-1": 751, "symmetry": "Bu (⊥ b)", "relative_intensity": 2, "raman_active": false, "kinetic_energy": "C 66%, N 18%, H 16%", "motion": "bends C₁₀H₈N₂ groups"}, {"frequency_cm-1": 779, "symmetry": "Ag", "relative_intensity": null, "raman_active": true, "kinetic_energy": "C 72%, N 19%"}, {"frequency_cm-1": 823, "symmetry": "Bu (⊥ b)", "relative_intensity": 59, "raman_active": false, "kinetic_energy": "H 79%, C 18%", "motion": "bends C₁₀H₈N₂ groups"}, {"frequency_cm-1": 870, "symmetry": "Au (∥ b)", "relative_intensity": 0, "raman_active": false, "kinetic_energy": "H 76%, C 24%", "motion": "bends C₁₀H₈N₂ groups"}, {"frequency_cm-1": 876, "symmetry": "Bg", "relative_intensity": null, "raman_active": true, "kinetic_energy": "C 54%, H 46%", "motion": "bends C₁₀H₈N₂ groups"}, {"frequency_cm-1": 898, "symmetry": "Ag", "relative_intensity": null, "raman_active": true, "kinetic_energy": "H 80%, C 20%", "motion": "bends C₁₀H₈N₂ groups"}, {"frequency_cm-1": 989, "symmetry": "Bg", "relative_intensity": null, "raman_active": true, "kinetic_energy": "H 74%, C 26%", "motion": "bends C₁₀H₈N₂ groups"}, {"frequency_cm-1": 995, "symmetry": "Bu (⊥ b)", "relative_intensity": 1, "raman_active": false, "kinetic_energy": "H 77%, C 23%", "motion": "bends C₁₀H₈N₂ groups"}, {"frequency_cm-1": 1002, "symmetry": "Au (∥ b)", "relative_intensity": 0, "raman_active": false, "kinetic_energy": "H 67%, C 33%", "motion": "bends C₁₀H₈N₂ groups"}, {"frequency_cm-1": 1009, "symmetry": "Ag", "relative_intensity": null, "raman_active": true, "kinetic_energy": "H 67%, C 32%", "motion": "bends C₁₀H₈N₂ groups"}, {"frequency_cm-1": 1017, "symmetry": "Au (∥ b)", "relative_intensity": 37, "raman_active": false, "kinetic_energy": "C 61%, N 33%"}, {"frequency_cm-1": 1028, "symmetry": "Ag", "relative_intensity": null, "raman_active": true, "kinetic_energy": "C 59%, N 34%"}, {"frequency_cm-1": 1056, "symmetry": "Au (∥ b)", "relative_intensity": 4, "raman_active": false, "kinetic_energy": "C 85%", "motion": "bends C₁₀H₈N₂ groups"}, {"frequency_cm-1": 1085, "symmetry": "Au (∥ b)", "relative_intensity": 25, "raman_active": false, "kinetic_energy": "H 54%, C 39%", "motion": "bends C₁₀H₈N₂ groups"}, {"frequency_cm-1": 1111, "symmetry": "Ag", "relative_intensity": null, "raman_active": true, "kinetic_energy": "C 54%, H 36%"}, {"frequency_cm-1": 1122, "symmetry": "Bg", "relative_intensity": null, "raman_active": true, "kinetic_energy": "H 67%, C 27%", "motion": "bends C₁₀H₈N₂ groups"}, {"frequency_cm-1": 1152, "symmetry": "Bu (⊥ b)", "relative_intensity": 1, "raman_active": false, "kinetic_energy": "H 47%, C 44%"}, {"frequency_cm-1": 1242, "symmetry": "Au (∥ b)", "relative_intensity": 38, "raman_active": false, "kinetic_energy": "H 78%, C 22%", "motion": "bends C₁₀H₈N₂ groups"}, {"frequency_cm-1": 1271, "symmetry": "Ag", "relative_intensity": null, "raman_active": true, "kinetic_energy": "H 81%, C 19%", "motion": "bends C₁₀H₈N₂ groups"}, {"frequency_cm-1": 1297, "symmetry": "Bu (⊥ b)", "relative_intensity": 0, "raman_active": false, "kinetic_energy": "C 66%, H 21%"}, {"frequency_cm-1": 1303, "symmetry": "Ag", "relative_intensity": null, "raman_active": true, "kinetic_energy": "C 78%, H 22%", "motion": "stretches C–C"}, {"frequency_cm-1": 1308, "symmetry": "Bg", "relative_intensity": null, "raman_active": true, "kinetic_energy": "C 69%, N 30%", "motion": "stretches C–N antisymmetrically"}, {"frequency_cm-1": 1364, "symmetry": "Bu (⊥ b)", "relative_intensity": 3, "raman_active": false, "kinetic_energy": "H 60%, C 21%, N 20%", "motion": "bends C₁₀H₈N₂ groups"}, {"frequency_cm-1": 1367, "symmetry": "Bg", "relative_intensity": null, "raman_active": true, "kinetic_energy": "H 74%, C 25%", "motion": "bends C₁₀H₈N₂ groups"}, {"frequency_cm-1": 1442, "symmetry": "Bu (⊥ b)", "relative_intensity": 29, "raman_active": false, "kinetic_energy": "H 49%, C 47%"}, {"frequency_cm-1": 1455, "symmetry": "Bg", "relative_intensity": null, "raman_active": true, "kinetic_energy": "C 48%, H 40%", "motion": "stretches C–C"}, {"frequency_cm-1": 1516, "symmetry": "Au (∥ b)", "relative_intensity": 1, "raman_active": false, "kinetic_energy": "H 48%, C 47%"}, {"frequency_cm-1": 1549, "symmetry": "Ag", "relative_intensity": null, "raman_active": true, "kinetic_energy": "C 52%, H 43%"}, {"frequency_cm-1": 1564, "symmetry": "Bu (⊥ b)", "relative_intensity": 12, "raman_active": false, "kinetic_energy": "C 70%, N 17%"}, {"frequency_cm-1": 1596, "symmetry": "Bg", "relative_intensity": null, "raman_active": true, "kinetic_energy": "C 83%", "motion": "stretches C–C"}, {"frequency_cm-1": 1633, "symmetry": "Au (∥ b)", "relative_intensity": 100, "raman_active": false, "kinetic_energy": "C 85%", "motion": "stretches C–C antisymmetrically"}, {"frequency_cm-1": 1634, "symmetry": "Ag", "relative_intensity": null, "raman_active": true, "kinetic_energy": "C 83%", "motion": "stretches C–C antisymmetrically"}, {"frequency_cm-1": 3136, "symmetry": "Bu (⊥ b)", "relative_intensity": 8, "raman_active": false, "kinetic_energy": "H 92%", "motion": "stretches C–H"}, {"frequency_cm-1": 3137, "symmetry": "Bg", "relative_intensity": null, "raman_active": true, "kinetic_energy": "H 92%", "motion": "stretches C–H"}, {"frequency_cm-1": 3138, "symmetry": "Au (∥ b)", "relative_intensity": 11, "raman_active": false, "kinetic_energy": "H 92%", "motion": "stretches C–H"}, {"frequency_cm-1": 3139, "symmetry": "Ag", "relative_intensity": null, "raman_active": true, "kinetic_energy": "H 91%", "motion": "stretches C–H"}, {"frequency_cm-1": 3181, "symmetry": "Au (∥ b)", "relative_intensity": 0, "raman_active": false, "kinetic_energy": "H 91%", "motion": "stretches C–H"}, {"frequency_cm-1": 3183, "symmetry": "Bg", "relative_intensity": null, "raman_active": true, "kinetic_energy": "H 91%", "motion": "stretches C–H"}, {"frequency_cm-1": 3196, "symmetry": "Ag", "relative_intensity": null, "raman_active": true, "kinetic_energy": "H 92%", "motion": "stretches C–H"}, {"frequency_cm-1": 3196, "symmetry": "Bu (⊥ b)", "relative_intensity": 47, "raman_active": false, "kinetic_energy": "H 92%", "motion": "stretches C–H"}]}, "ground_state": {"method": "r²SCAN+rVV10", "program": "dft", "energy_above_hull_meV_per_atom": 192, "magnetic_order": "none"}, "notes_on_the_results": {"notes": ["The Born charges, as means over directions and each element's atoms, are −0.79 for N, 0.14 for H, 3.33 for Pb, 0.02 for C and −1.51 for Br. A line's dipole needn't follow from the mean Born charges, since their principal values run from −1.94 to −0.20 for N, from 2.50 to 3.79 for Pb, from −0.71 to 0.58 for C and from −2.18 to −0.66 for Br."]}, "run_times": {"this_property": ["r²SCAN+rVV10 finite-difference Γ-point phonons with their ground state (23 atoms, 64 k-points): 2.6 min on 16 vCPUs (AMD EPYC).", "r²SCAN DFPT permittivity and Born charges with their ground state (23 atoms, 64 k-points, further k-points of its own for the field's response): 18 s on 16 vCPUs (AMD EPYC).", "Together these used 47 vCPU-minutes."]}}